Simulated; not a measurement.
{"formula": "C19H20Ru", "space_group": "P-1", "property": "effective masses", "method": {"name": "r²SCAN+rVV10 without spin–orbit coupling or phonons, as the bare bands' conductivity masses, averaged over each edge's carriers at 300 K", "program": "The DFT code and BoltzTraP2 26.3.1"}, "notes": ["A carrier's mass is the harmonic mean over directions.", "The distance to the next band is the least at one k-point, among the states within 0.1 eV of the edge.", "A density-of-states mass gives the effective density of states at 300 K, and can lie under the conductivity mass where a band isn't parabolic.", "Values are capped at 50 mₑ. A heavier mass is only rough, and the interpolation's noise can make it far too light.", "Coordinates of k are in the reciprocal axes of the conventional cell.", "The remaining notes are on the crystal's structure and ground state.", "In a crystal of molecules, the gap in r²SCAN+rVV10 was typically 35 to 45% narrower than by G₀W₀ in our tests."], "caution": "Some of these results are doubtful; see the notes after them.", "structure": {"cell": {"a": 7.247, "b": 9.974, "c": 10.543, "alpha": 109.13, "beta": 93.66, "gamma": 107.75}, "sites": [["Ru", "2i", 0.2387, 0.0573, 0.2934], ["C", "2i", 0.0279, 0.1769, 0.376], ["C", "2i", 0.0343, 0.8885, 0.1166], ["C", "2i", 0.0431, 0.2577, 0.8589], ["C", "2i", 0.1231, 0.2357, 0.2826], ["C", "2i", 0.1381, 0.7141, 0.1925], ["C", "2i", 0.1409, 0.174, 0.4882], ["C", "2i", 0.2242, 0.9349, 0.0815], ["C", "2i", 0.2522, 0.6875, 0.0749], ["C", "2i", 0.2611, 0.8558, 0.3149], ["C", "2i", 0.2539, 0.565, 0.6424], ["C", "2i", 0.3324, 0.312, 0.3096], ["C", "2i", 0.3478, 0.2269, 0.5044], ["C", "2i", 0.3581, 0.8401, 0.0636], ["C", "2i", 0.3442, 0.6349, 0.559], ["C", "2i", 0.3673, 0.5532, 0.7492], ["C", "2i", 0.4307, 0.3852, 0.226], ["C", "2i", 0.4476, 0.3043, 0.4214], ["C", "2i", 0.4498, 0.9529, 0.3102], ["C", "2i", 0.4656, 0.0756, 0.8193], ["H", "2i", 0.0361, 0.2312, 0.1925], ["H", "2i", 0.0754, 0.0697, 0.9157], ["H", "2i", 0.0692, 0.1256, 0.5582], ["H", "2i", 0.0953, 0.6153, 0.2231], ["H", "2i", 0.1314, 0.8713, 0.6424], ["H", "2i", 0.1313, 0.353, 0.9521], ["H", "2i", 0.1393, 0.2469, 0.7831], ["H", "2i", 0.0943, 0.518, 0.6257], ["H", "2i", 0.1486, 0.6095, -0.0194], ["H", "2i", 0.2519, 1.0132, 0.0276], ["H", "2i", 0.233, 0.8516, 0.414], ["H", "2i", 0.2584, 0.6436, 0.4757], ["H", "2i", 0.2942, 0.4966, 0.8134], ["H", "2i", 0.3434, 0.3911, 0.1418], ["H", "2i", 0.3607, 0.6359, 0.0918], ["H", "2i", 0.4063, 0.8234, 0.9649], ["H", "2i", 0.3666, 0.141, 0.8232], ["H", "2i", 0.3785, 0.9675, 0.8257], ["H", "2i", 0.436, 0.2175, 0.5859], ["H", "2i", 0.4448, 0.9844, 0.5944]], "relaxed_in": "r²SCAN+rVV10", "starting_structure": "a measured one from the Crystallography Open Database"}, "values": {"electron_mass_mₑ": 9.1, "electron_masses_by_direction_mₑ": {"at 2° from a": 4.3, "at 8° from the normal to the ac plane": 14, "at 9° from c": 46}, "electron_density_of_states_mass_mₑ": 9.2, "effective_density_of_conduction_states_at_300_K_per_cm3": 7e+20, "conduction_bottom_at": "near k = (0.54, −0.4, 0.08)", "distance_to_the_next_conduction_band_eV": 0.0, "hole_mass_mₑ": 29, "hole_masses_by_direction_mₑ": {"at 6° from [101]": 11, "at 26° from [1−1−1]": "over 50", "at 9° from the normal to the ac plane": "over 50"}, "hole_density_of_states_mass_mₑ": 14, "effective_density_of_valence_states_at_300_K_per_cm3": 1.3e+21, "valence_top_at": "zone-boundary point k = (0.5, 0, −0.5)", "distance_to_the_next_valence_band_eV": 0.0}, "ground_state": {"method": "r²SCAN+rVV10", "program": "dft", "energy_above_hull_meV_per_atom": 161, "magnetic_order": "none"}, "notes_on_the_results": {"notes": ["Holes, whose edge lies at the zone-boundary point k = (0.5, 0, −0.5): 11.3 mₑ at 6° from [101], 89 at 26° from [1−1−1] and 210 at 9° from the normal to the ac plane, with a harmonic mean of 28.7. Their density-of-states mass, with all bands and valleys, is 14.1 mₑ. At the edge's own wavevector, the next band lies 0.11 eV lower. Among the states within 0.1 eV of the edge, that vertical distance falls to zero.", "A check of the slopes at some points suggests that the interpolation makes the holes about 10% too heavy.", "The remaining notes are on the crystal's structure and ground state.", "Its volume ends 5% smaller than in the measured structure from which it began. The calculation leaves out thermal and zero-point expansion."], "on_the_method": {"known_error": "We have no test on crystals of molecules or on bands as narrow as its electrons' and holes', whose masses depend strongly on the functional, and whose real carriers often hop as small polarons."}}, "run_times": {"this_property": ["r²SCAN+rVV10 single point with band energies, 6 runs (80 atoms, 16 k-points): from 8 s (bands at 1 k-point) to 2.4 min (bands at 320 k-points) on 16 vCPUs, summing to 5.5 min.", "BoltzTraP2, band interpolation and Boltzmann transport (80 atoms, 6 bands, 379 irreducible k-points): 3 s on 4 vCPUs (Intel Xeon).", "Together these used 89 vCPU-minutes."]}}